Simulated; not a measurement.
{"formula": "Cs2InP", "space_group": "Amm2", "property": "effective masses", "method": {"name": "r²SCAN+rVV10 without spin–orbit coupling or phonons, as the bare bands' conductivity masses, averaged over each edge's carriers at 300 K", "program": "The DFT code and BoltzTraP2 26.3.1"}, "notes": ["A carrier's mass is the harmonic mean over directions.", "The distance to the next band is the least at one k-point, among the states within 0.1 eV of the edge.", "Spin–orbit coupling on its heavy atoms can change the masses markedly.", "Coordinates of k are in the reciprocal axes of the conventional cell."], "caution": "Some of these results are doubtful; see the notes after them.", "structure": {"cell": {"a": 4.178, "b": 5.654, "c": 13.748}, "sites": [["Cs", "2a", 0, 0, 0], ["Cs", "2b", 0.5, 0, 0.3097], ["In", "2a", 0, 0, 0.6927], ["P", "2b", 0.5, 0, 0.5789]], "relaxed_in": "r²SCAN+rVV10", "starting_structure": "a calculated one from the Alexandria database"}, "values": {"electron_mass_mₑ": 1.0, "electron_masses_by_direction_mₑ": {"along a": 0.5, "along c": 2.0, "along b": 2.1}, "electron_density_of_states_mass_mₑ": 2.1, "effective_density_of_conduction_states_at_300_K_per_cm3": 7.5e+19, "conduction_bottom_at": "zone-boundary point k = (0.5, 0.5, 0.5)", "distance_to_the_next_conduction_band_eV": 1.03, "hole_mass_mₑ": 1.9, "hole_masses_by_direction_mₑ": {"along b": 0.92, "along a": 2.0, "along c": 26}, "hole_density_of_states_mass_mₑ": 4.3, "effective_density_of_valence_states_at_300_K_per_cm3": 2.2e+20, "valence_top_at": "zone-boundary point k = (0, 0.5, 0.5)", "distance_to_the_next_valence_band_eV": 0.85}, "ground_state": {"method": "r²SCAN+rVV10", "program": "dft", "energy_above_hull_meV_per_atom": 75, "magnetic_order": "none"}, "notes_on_the_results": {"notes": ["The gap of these bands, 0.38 eV, is well under HSE06's with spin–orbit coupling, 0.70, so their edges may be other states than the real ones, or have other shapes.", "The remaining notes are on the crystal's structure and ground state.", "In r²SCAN+rVV10, a gap as narrow as this crystal's is often half the real one, or less."], "on_the_method": {"known_error": "These bands' gap is far from HSE06's, which our tests don't cover, and a light band's mass can then be off by a factor of two or more."}}, "run_times": {"this_property": ["r²SCAN+rVV10 single point with band energies, 2 runs (4 atoms, 144 k-points): 17 s (bands at 68 k-points) and 18 s (bands at 47 k-points) on 4 vCPUs (Intel Xeon).", "r²SCAN+rVV10 single point with band energies, 4 runs (4 atoms, 144 k-points): from 7 s (bands at 261 k-points) to 14 s (bands at 320 k-points) on 16 vCPUs (Intel Xeon), summing to 39 s.", "BoltzTraP2, band interpolation and Boltzmann transport (4 atoms, 2 bands, 623 irreducible k-points): 19 s on 4 vCPUs (AMD EPYC).", "Together these used 14 vCPU-minutes."]}}